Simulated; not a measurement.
{"formula": "Cs2RbNpBr6", "space_group": "P2_1/c", "property": "magnetic ground state among collinear orders", "method": {"name": "r²SCAN+rVV10", "program": "dft", "known_error": "On compounds of Ce, Yb and the actinides in our tests, it told rightly whether a magnet has a net moment or is an antiferromagnet in 29 of 41, and gave moments to 30 of 43 that have no magnetic order."}, "notes": ["The moments are spins alone, and a site's is that within a sphere whose radius is about 0.4 of its atom's shortest bond.", "The values with spin–orbit coupling rest on a further run, with no atom moved and the spins started along c. All the others leave it out. A small change in an actinide's spin doesn't show that the coupling matters little.", "A partly filled 5f shell has several states in r²SCAN, and a calculation can end in one that is up to 0.1 eV per atom above the lowest, with another gap and another ranking of the magnetic orders.", "The moments on neptunium are the spins alone, without the orbital moment, which opposes the spin and is usually as large or larger. The real moments on neptunium, and their order, may be quite different, or they may vanish.", "r²SCAN puts the filled 5f levels of neptunium too high and the empty ones too low, so the real gap may be much wider than r²SCAN's, as it was by 1.5 to 2 eV in our tests of three dioxides.", "With spin–orbit coupling a gap in r²SCAN+rVV10 is usually too narrow, so it needn't be nearer the real one than the gap without."], "caution": "Some of these results are doubtful; see the notes after them.", "values": {"magnetic_order": "ferromagnetic", "kind_of_order_is_decided_in_this_method": false, "net_moment_μB_per_formula_unit": 4.0, "magnetisation_T": 0.11, "site_moments_μB": {"Np": 3.76}, "with_spin_orbit": {"sizes_of_spin_moments_μB": {"Np": 3.63}, "net_spin_moment_μB_per_formula_unit": 3.88}, "without_it_on_the_same_k_points": {"sizes_of_spin_moments_μB": {"Np": 3.76}, "net_spin_moment_μB_per_formula_unit": 4.0}, "list_of_orders": [{"order": "parallel spins", "energy_meV_per_magnetic_atom": 0}, {"order": "spins opposed in all of the Np–Np pairs at 7.87 Å and all at 8.35 Å", "energy_meV_per_magnetic_atom": 0.1}, {"order": "spins opposed in all of the Np–Np pairs at 7.87 Å and none at 8.35 Å", "energy_meV_per_magnetic_atom": 0.1}, {"order": "spins opposed in none of the Np–Np pairs at 7.87 Å and all at 8.35 Å", "energy_meV_per_magnetic_atom": 0.5}]}, "structure": {"cell": {"a": 7.87, "b": 8.885, "c": 14.375, "beta": 124.17}, "sites": [["Cs", "4e", 0.2897, 0.0838, 0.7534], ["Rb", "2a", 0, 0, 0], ["Np", "2d", 0.5, 0, 0.5], ["Br", "4e", 0.1694, 0.0312, 0.2663], ["Br", "4e", 0.2396, 0.6695, 0.0451], ["Br", "4e", 0.3881, 0.2145, 0.0489]], "relaxed_in": "r²SCAN+rVV10", "starting_structure": "a calculated one from the Alexandria database"}, "ground_state": {"method": "r²SCAN+rVV10", "program": "dft", "energy_above_hull_meV_per_atom": 28}, "notes_on_the_results": {"notes": ["By their coarse meshes of k-points, the list's energies can be several meV off.", "The magnetic order is undecided, since the lowest states are too close to rank with confidence. One of them has opposed spins and no net moment, and the values are for another. The spins lie 7.9 Å or more apart and hardly couple, so they would be paramagnetic at all but the lowest temperatures.", "This is the lowest state found from six collinear starts. The list's distances and energies, per Np, are from rougher runs with fewer k-points, on the structure relaxed from parallel spins. With the full k-points, and relaxed only where that promised a gain, the best other state lies within 0.1 meV per Np of it. The list leaves out further states, from +0.6 up."]}}